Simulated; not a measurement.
{"formula": "HoVO4", "space_group": "I4_1/amd", "property": "the elastic constants, and the bulk, shear and Young's moduli", "method": {"name": "small strains, starting from the crystal as relaxed in rev-vdW-DF2", "program": "VASP 6.6.1", "run_in": "rev-vdW-DF2", "as_run": ["VASP strained the relaxed crystal, in rev-vdW-DF2."], "in_general": "The cell is strained slightly along each independent direction, its atoms are relaxed, and the elastic constants are read from the stresses, in the ground state's own method and magnetic order. The moduli are Hill's means for a dense polycrystal at 0 K. They say how a perfect crystal gives at first, and nothing of when it yields or breaks. Our DFT code, VASP or ABINIT gives the forces and stresses, and our own scripts fit the constants to them. Outside our DFT code they also relax the atoms, and they correct VASP's stress for its cutoff.", "caveats": ["Our PAW files hold the 4f electrons of Ho in the core, as those of a trivalent ion, so its 4f moments and levels are left out unless a method treats that shell by name."]}, "notes": ["VASP strained the relaxed crystal, in rev-vdW-DF2."], "caution": "Some of these results are doubtful; see the notes after them.", "structure": {"origin_choice": 2, "cell": {"a": 7.113, "c": 6.267}, "sites": [["Ho", "4a", 0, 0.75, 0.125], ["V", "4b", 0, 0.25, 0.375], ["O", "16h", 0, 0.0647, 0.1999]], "relaxed_in": "rev-vdW-DF2", "starting_structure": "a measured one from the Crystallography Open Database"}, "values": {"bulk_modulus_in_GPa": 141, "shear_modulus_in_GPa": 53, "Young's_modulus_in_GPa": 141}, "notes_on_the_results": {"notes": ["Elastic constants in GPa (atoms relaxed under strains of about 1%, x along a and y in the plane of a and b): C₁₁ = 258, C₁₂ = 50.9, C₁₃ = 86.6, C₃₃ = 314, C₄₄ = 47.0, C₆₆ = 18.4.", "A polycrystal, by Hill's mean: bulk modulus 141 GPa, shear modulus 52.9 GPa, Young's modulus 141 GPa, Poisson's ratio 0.33. The crystal is so anisotropic that the mean is only a rough guide, since Reuss's and Voigt's bounds put the shear modulus between 42.8 and 62.9 GPa."]}, "run_times": {"this_calculation": ["The learned potential PET-OMat, finite-difference Hessian to precondition DFT's relaxation, 4 runs (12 atoms): 12 to 14 s each on 4 vCPUs (AMD EPYC), summing to 53 s.", "VASP, rev-vdW-DF2 relaxation in a fixed cell for the elastic constants, 4 runs (12 atoms, 5×5×5 k-mesh): from 3.1 min (3 steps) to 4.1 min (4 steps) on 16 vCPUs (AMD EPYC), summing to 15 min.", "Together these used 4.1 vCPU-hours."]}}